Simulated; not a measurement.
{"formula": "C6H14Cl4N2Pd", "space_group": "P-1", "property": "orbital make-up of the electronic states", "method": {"name": "r²SCAN+rVV10, with Löwdin's projections of the states", "program": "our DFT code", "known_error": "In our tests on 61 crystals, our DFT code and VASP agreed within 0.05 eV on a centre and 1 point on a share nine times in ten, but another choice of orbitals often changes a share by 10 to 60% of itself, and typically moves a centre by 0.1 eV, or by 0.3 for an early metal's d and 0.7 for a metal's p."}, "notes": ["Our DFT code projects the states on free atoms' orbitals, made orthogonal by Löwdin's method, and our own script averages over energy, so counts and shares are approximate.", "A shell's centre is the mean energy of the middle 80% of its filled states, over all its element's atoms, and its marks are the means around their 10% and 90% points. Its count includes its share of the bonds, so a formally empty shell has one too.", "Energies are from the valence-band top, and states are counted down to −12 eV. A shell may have gaps between its marks, so its centre is a mean and needn't be a level. Weight in a distant band can pull a mark far out, and the centre too.", "The shares of the highest filled and the lowest empty state are means over any states that are degenerate with them. Those within 0.3 eV can differ, since a flatter band nearby can outweigh that state.", "The rest of the states lies in shells that aren't named, such as most elements' outer s, or in no orbital, as between the atoms. Most metals' empty p shells aren't projected on, so their neighbours' counts and shares take in part of that weight."], "caution": "Some of these results are doubtful; see the notes after them.", "structure": {"cell": {"a": 6.576, "b": 6.831, "c": 13.34, "alpha": 77.58, "beta": 81.57, "gamma": 72.54}, "sites": [["N", "2i", 0.179, 0.4867, 0.176], ["N", "2i", 0.4093, 0.329, 0.3213], ["H", "2i", 0.0329, 0.6569, 0.725], ["H", "2i", 0.0801, 0.3848, 0.7233], ["H", "2i", 0.084, 0.5534, 0.1153], ["H", "2i", 0.1429, 0.2888, 0.4241], ["H", "2i", 0.1755, 0.5462, 0.3965], ["H", "2i", 0.2117, 0.7675, 0.2012], ["H", "2i", 0.2141, 0.1917, 0.1414], ["H", "2i", 0.3618, 0.5607, 0.7828], ["H", "2i", 0.3477, 0.0542, 0.306], ["H", "2i", 0.3937, 0.6588, 0.1016], ["H", "2i", 0.4324, 0.2983, 0.0939], ["H", "2i", 0.4061, 0.9088, 0.7588], ["H", "2i", 0.5023, 0.3945, 0.6929], ["H", "2i", 0.5063, 0.2649, 0.3821], ["Pd", "1a", 0, 0, 0], ["Pd", "1b", 0, 0, 0.5], ["C", "2i", 0.0406, 0.4664, 0.2752], ["C", "2i", 0.1831, 0.411, 0.3636], ["C", "2i", 0.317, 0.2754, 0.1595], ["C", "2i", 0.3174, 0.6241, 0.1788], ["C", "2i", 0.4254, 0.1669, 0.2584], ["C", "2i", 0.4833, 0.5064, 0.256], ["Cl", "2i", 0.0604, 0.0324, 0.6611], ["Cl", "2i", 0.1581, 0.6918, 0.9389], ["Cl", "2i", 0.2567, 0.1502, 0.9041], ["Cl", "2i", 0.3387, 0.7698, 0.4851]], "relaxed_in": "r²SCAN+rVV10", "starting_structure": "a measured one from the Crystallography Open Database"}, "values": {"filled_shells": {"N 2p": {"electrons_per_atom": 2.7, "centre_eV": -7.31, "lower_mark_eV": -10.0, "upper_mark_eV": -3.9}, "H 1s": {"electrons_per_atom": 0.6, "centre_eV": -6.04, "lower_mark_eV": -9.5, "upper_mark_eV": -3.7}, "Pd 4d": {"electrons_per_atom": 8.8, "centre_eV": -1.65, "lower_mark_eV": -4.2, "upper_mark_eV": -0.2}, "C 2p": {"electrons_per_atom": 2.8, "centre_eV": -5.93, "lower_mark_eV": -9.0, "upper_mark_eV": -3.7}, "Cl 3p": {"electrons_per_atom": 5.5, "centre_eV": -2.17, "lower_mark_eV": -4.1, "upper_mark_eV": -0.6}}, "shares_within_0.3_eV_of_the_valence_band_top_percent": {"Pd 4d": 55, "Cl 3p": 42, "C 2p": 1, "the rest": 1}, "shares_within_0.3_eV_of_the_conduction_band_bottom_percent": {"Cl 3p": 49, "Pd 4d": 44, "C 2p": 1, "the rest": 6}, "shares_of_the_highest_filled_state_percent": {"Pd 4d": 52, "Cl 3p": 46, "C 2p": 1, "the rest": 1}, "shares_of_the_lowest_empty_state_percent": {"Cl 3p": 48, "Pd 4d": 45, "C 2p": 1, "the rest": 6}}, "ground_state": {"method": "r²SCAN+rVV10", "program": "our DFT code", "energy_above_hull_meV_per_atom": 132, "magnetic_order": "none"}, "notes_on_the_results": {"notes": ["What a shell has below the lowest energy that is counted, as in the 2s bands of N, O and F, is left out, so its count can be short. That limit may run through a band here, so the marks and centres of N 2p may depend on it.", "The remaining notes are on the crystal's structure and ground state.", "In our tests on crystals of molecules, so narrow a gap in r²SCAN+rVV10 was typically 25 to 40% narrower than HSE06's."]}, "run_times": {"this_property": ["Our DFT code, r²SCAN+rVV10 single point with density of states (54 atoms, 48 k-points, 405-point k-mesh for the density of states): 1.7 min on 16 vCPUs (AMD EPYC)."]}}